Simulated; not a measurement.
{"formula": "V6W5Mn", "space_group": "Immm", "property": "relaxed structure and formation energy", "method": {"name": "r²SCAN", "program": "dft", "known_error": "On magnetic metals in our tests, it missed measured formation enthalpies by 0.08 eV per atom and volumes by 2% on average. Its competing phases and elements may have used any of our builds. Put on one zero, their energies agreed within 0.13 meV per atom in nine of ten, but about one magnetic run in fifty ended in another state."}, "notes": ["A learned potential took the relaxation's first steps, and DFT finished it. No distortion of lower symmetry was looked for, except any that an order of spins or orbitals brings, so the crystal may be unstable against one.", "The values with spin–orbit coupling rest on a further run, with no atom moved and the spins started along c. All the others leave it out.", "The hull is built from a list of measured and predicted phases of these elements, in the same method. Most of those were relaxed by a learned potential and then loosely by DFT, which in a few left the potential's cell as it was.", "In our tests the cohesive energies of 22 transition metals missed by 0.4 eV per atom on average, and a compound carries its elements' errors in proportion.", "The states at the Fermi level are averaged over about 0.1 eV.", "A label such as V1 counts that element's sites, in the structure's order.", "The formation energy is relative to bcc V, bcc W and antiferromagnetic δ-Mn (lower in r²SCAN than its usual form).", "Our list of phases has no other structure of this formula, so none was compared.", "r²SCAN can give a metal moments that are too large, or that the real one lacks, and can choose the wrong order."], "structure": {"cell": {"a": 4.298, "b": 6.092, "c": 13.009}, "sites": [["V", "4g", 0, 0.25, 0], ["V", "8l", 0, 0.2504, 0.3334], ["W", "2b", 0, 0.5, 0.5], ["W", "4i", 0, 0, 0.1671], ["W", "4j", 0.5, 0, 0.3356], ["Mn", "2c", 0.5, 0.5, 0]], "relaxed_in": "r²SCAN", "before_relaxation": {"source": "a calculated one from the Alexandria database", "space_group": "Immm", "cell": {"a": 4.308, "b": 6.115, "c": 12.989}, "sites": [["V", "4g", 0, 0.2561, 0], ["V", "8l", 0, 0.2469, 0.3359], ["W", "2b", 0, 0.5, 0.5], ["W", "4i", 0, 0, 0.166], ["W", "4j", 0.5, 0, 0.3342], ["Mn", "2c", 0.5, 0.5, 0]]}}, "values": {"formation_energy_eV_per_atom": -0.069, "energy_above_hull_meV_per_atom": 37, "cohesive_energy_eV_per_atom": 5.99, "band_gap_eV": 0.0, "states_at_fermi_level_per_eV_per_atom": 0.6, "unenhanced_sommerfeld_coefficient_mJ_per_K2_per_mol_of_atoms": 1.41, "density_g_per_cm3": 12.48, "volume_Å3_per_atom": 14.19, "magnetic_order": "antiferromagnetic", "kind_of_order_is_decided_in_this_method": true, "net_moment_μB_per_formula_unit": 0.0, "formation_energy_with_spin_orbit_eV_per_atom": -0.06, "band_gap_with_spin_orbit_eV": 0.0, "states_at_fermi_level_with_spin_orbit_per_eV_per_atom": 0.6, "dimensions_of_bonding": 3, "is_polar": false, "nearest_neighbours_Å": {"V–Mn": 2.63, "V–W": 2.63}, "neighbours": {"V1": "6 W (4 at 2.63 and 2 at 2.65 Å), 2 Mn at 2.63 Å and 6 V at 3.05 Å", "V2": "7 W at 2.63 to 2.67 Å, 1 Mn at 2.65 Å and 6 V (1 at 3.04 and 5 at 3.05 Å)", "W1": "8 V (4 at 2.63 and 4 at 2.65 Å), 2 Mn at 3.05 Å and 4 W at 3.06 Å", "W2": "8 V (4 at 2.63 and 4 at 2.65 Å) and 6 W (2 at 3.05, 2 at 3.06 and 2 at 3.07 Å)", "W3": "8 V (2 at 2.63, 4 at 2.64 and 2 at 2.67 Å), 2 Mn at 3.03 Å and 4 W (2 at 3.05 and 2 at 3.07 Å)", "Mn": "8 V (4 at 2.63 and 4 at 2.65 Å) and 6 W (4 at 3.03 and 2 at 3.05 Å)"}, "lowest_mixture_of_other_formulas": [{"formula": "VW", "space_group": "Imma", "share_of_atoms": 0.833, "formation_energy_eV_per_atom": -0.083, "structure_is_from": "OQMD"}, {"formula": "VMn", "space_group": "Pm-3m", "share_of_atoms": 0.167, "formation_energy_eV_per_atom": -0.224, "structure_is_from": "the Materials Project"}], "energy_above_that_mixture_meV_per_atom": 37}, "run_times": {"relaxation_and_ground_state": ["The learned potential PET-OMat, first guess at the structure, which DFT may not use (12 atoms): 6 s on 4 vCPUs (AMD EPYC).", "r²SCAN single point, 2 runs (12 atoms, spin-polarised): 69 s (72 k-points) and 71 s (200 k-points, light settings) on 4 vCPUs (Intel Xeon).", "r²SCAN single point (12 atoms, 240 k-points, spin-polarised, light settings): 27 s on 16 vCPUs (Intel Xeon).", "r²SCAN relaxation, 5 runs: from 13 s (12 atoms, 240 k-points, spin-polarised, 6 steps) to 71 s (24 atoms, 270 k-points, spin-polarised, 4 steps) on 16 vCPUs, summing to 3.2 min.", "r²SCAN single point, 19 runs (12 atoms, light settings): from 14 s (192 k-points) to 48 s (192 k-points, spin-polarised) on 4 vCPUs (Intel Xeon), summing to 11 min.", "r²SCAN single point, 25 runs (spin-polarised): from 8 s (12 atoms, 192 k-points, light settings) to 58 s (24 atoms, 120 k-points, light settings) on 16 vCPUs, summing to 11 min.", "r²SCAN single point with band energies (24 atoms, 270 k-points, bands at 152 k-points, spin-polarised): 70 s on 16 vCPUs (Intel Xeon).", "r²SCAN single point with density of states (24 atoms, 64 k-points, 512-point k-mesh for the density of states, spin-polarised): 48 s on 16 vCPUs (Intel Xeon).", "r²SCAN+SOC single point with density of states (24 atoms, 64 k-points, 512-point k-mesh for the density of states): 3.5 min on 16 vCPUs (Intel Xeon).", "Together these used 6.3 vCPU-hours."]}}